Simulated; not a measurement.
{"formula": "BiMg2IrO8", "space_group": "Cmmm", "property": "phonon spectrum", "method": {"name": "harmonic phonons by finite displacements in r²SCAN", "program": "The DFT code for the forces and phonopy 4.13 for the interpolation, with our own scripts for the force constants and sums", "known_error": "In our tests on crystals that r²SCAN makes metals without moments, the entropy at 298 K was typically 2% from the measured one and at worst 13% too low (13 crystals), the highest optical frequency at Γ, without any longitudinal shift, typically 4% and at worst 14% (14), and the zone's boundary wasn't tested."}, "notes": ["The force constants are from frozen waves at 6 distinct wavevectors, on a superlattice that is at least 9 Å across.", "The electrons are smeared by 0.15 eV, which weakens any anomaly that comes from the Fermi surface.", "On a superlattice under 10 Å across the displacements may be off by 5% or more, since it has few of the long waves on which they rest.", "The sums over the modes are given whether or not the crystal survives to each temperature, and leave out anharmonicity, thermal expansion and the electrons' part.", "The k-points can move a metal's low modes far: in our tests a denser mesh raised one by half in one metal, and made a large imaginary one real in another.", "An instability that the Fermi surface causes between the calculated wavevectors could be missed, as could a weak one to a uniform strain.", "The Debye temperature is that of a Debye spectrum with the same mean frequency, and can lie far from the usual one, which rests on the sound waves.", "The dispersion's lines are in the reciprocal axes of the conventional cell, and run from Γ up to the wave that doubles the primitive cell. A point with * is interpolated, which is least sure for the lowest branches, and can make a real mode imaginary. On a superlattice under 10 Å across, a low mode with * can be off by half or more, as one was in our test of HfVGe.", "Wavevectors q are in the reciprocal axes of the conventional cell.", "The vibrations are calculated without spin–orbit coupling, which can shift them with such heavy atoms."], "caution": "Some of these results are doubtful; see the notes after them.", "values": {"has_imaginary_modes": false, "highest_frequency_cm-1": 791, "optical_frequencies_at_gamma_cm-1": [88, 115, 131, 152, 189, 226, 242, 259, 260, 273, 280, 325, 326, 345, 348, 372, 393, 417, 435, 440, 458, 463, 478, 526, 541, 616, 619, 634, 650, 658, 671, 699, 777], "frequencies_at_zone_boundary_cm-1": {"q = (1, 0, 1/2)": [44, 88, 103, 107, 162, 162, 185, 192, 194, 216, 224, 246, 256, 303, 309, 325, 326, 352, 384, 384, 405, 430, 458, 460, 464, 485, 523, 534, 613, 638, 639, 648, 672, 682, 706, 764], "q = (1, 0, 0)": [55, 59, 63, 105, 142, 158, 162, 190, 197, 226, 227, 263, 263, 279, 299, 299, 352, 358, 395, 405, 412, 420, 451, 471, 484, 491, 504, 518, 614, 636, 653, 656, 663, 682, 708, 766], "q = (1/2, 1/2, 0)": [64, 80, 110, 131, 136, 157, 190, 195, 198, 230, 231, 237, 285, 287, 305, 322, 322, 366, 368, 397, 426, 426, 440, 464, 481, 482, 498, 530, 586, 637, 638, 639, 654, 686, 728, 791], "q = (0, 0, 1/2)": [64, 84, 88, 90, 160, 167, 169, 169, 190, 216, 233, 241, 291, 293, 317, 323, 342, 352, 374, 414, 420, 431, 435, 446, 488, 500, 512, 560, 616, 621, 633, 637, 638, 693, 699, 774], "q = (1/2, 1/2, 1/2)": [74, 111, 124, 128, 143, 158, 178, 187, 203, 250, 251, 258, 270, 296, 313, 316, 327, 333, 368, 382, 405, 407, 434, 465, 490, 498, 504, 539, 584, 631, 635, 636, 659, 686, 728, 787]}, "dispersion_cm-1": {"(ζ, 0, 0)": {"ζ = 0": [0, 0, 0, 88, 115, 131, 152, 189, 226, 242, 259, 260, 273, 280, 325, 326, 345, 348, 372, 393, 417, 435, 440, 458, 463, 478, 526, 541, 616, 619, 634, 650, 658, 671, 699, 777], "ζ = 1/2*": [52, 61, 91, 122, 139, 166, 180, 181, 213, 221, 237, 253, 283, 284, 308, 316, 348, 360, 373, 389, 426, 432, 446, 462, 479, 490, 492, 528, 583, 626, 635, 657, 659, 682, 726, 785], "ζ = 1": [55, 59, 63, 105, 142, 158, 162, 190, 197, 226, 227, 263, 263, 279, 299, 299, 352, 358, 395, 405, 412, 420, 451, 471, 484, 491, 504, 518, 614, 636, 653, 656, 663, 682, 708, 766]}, "(0, ζ, 0)": {"ζ = 0": [0, 0, 0, 88, 115, 131, 152, 189, 226, 242, 259, 260, 273, 280, 325, 326, 345, 348, 372, 393, 417, 435, 440, 458, 463, 478, 526, 541, 616, 619, 634, 650, 658, 671, 699, 777], "ζ = 1/2*": [33, 56, 82, 118, 128, 167, 171, 190, 192, 223, 225, 268, 274, 284, 296, 314, 352, 356, 377, 384, 414, 435, 435, 469, 473, 478, 523, 534, 615, 628, 639, 654, 659, 677, 703, 779], "ζ = 1": [55, 59, 63, 105, 142, 158, 162, 190, 197, 226, 227, 263, 263, 279, 299, 299, 352, 358, 395, 405, 412, 420, 451, 471, 484, 491, 504, 518, 614, 636, 653, 656, 663, 682, 708, 766]}, "(0, 0, ζ)": {"ζ = 0": [0, 0, 0, 88, 115, 131, 152, 189, 226, 242, 259, 260, 273, 280, 325, 326, 345, 348, 372, 393, 417, 435, 440, 458, 463, 478, 526, 541, 616, 619, 634, 650, 658, 671, 699, 777], "ζ = 1/4*": [41, 45, 89, 90, 119, 133, 179, 183, 222, 230, 231, 246, 285, 287, 325, 333, 341, 345, 373, 403, 424, 428, 433, 454, 475, 491, 515, 554, 616, 619, 634, 644, 645, 684, 699, 776], "ζ = 1/2": [64, 84, 88, 90, 160, 167, 169, 169, 190, 216, 233, 241, 291, 293, 317, 323, 342, 352, 374, 414, 420, 431, 435, 446, 488, 500, 512, 560, 616, 621, 633, 637, 638, 693, 699, 774]}}, "density_of_states": {"bin_width_cm-1": 40, "percent_of_modes": [0, 4, 6, 4, 8, 7, 5, 8, 7, 6, 8, 5, 7, 3, 2, 6, 7, 4, 1, 3]}, "mean_frequency_cm-1": 380, "mean_frequency_by_element_cm-1": {"Bi": 137, "Mg": 307, "Ir": 215, "O": 449}, "debye_temperature_of_the_mean_frequency_K": 729, "widest_gap_cm-1": 36, "branch_groups": [{"branches": 28, "range_cm-1": [0, 560], "kinetic_energy_percent": {"O": 59, "Mg": 21, "Bi": 10}}, {"branches": 7, "range_cm-1": [580, 728], "kinetic_energy_percent": {"O": 95}}, {"branches": 1, "range_cm-1": [764, 791], "kinetic_energy_percent": {"O": 95}}], "zero_point_energy_meV_per_atom": 70.7, "vibrational_free_energy_meV_per_atom": {"50 K": 71, "100 K": 69, "200 K": 61, "298 K": 46, "600 K": -35, "1000 K": -198}, "vibrational_entropy_J_per_K_mol_atoms": {"50 K": 1.2, "100 K": 4.2, "200 K": 11.4, "298 K": 18.0, "600 K": 32.7, "1000 K": 44.8}, "isochoric_heat_capacity_J_per_K_mol_atoms": {"50 K": 2.5, "100 K": 6.9, "200 K": 14.3, "298 K": 18.5, "600 K": 22.9, "1000 K": 24.2}, "isochoric_specific_heat_at_298_K_J_per_g_K": 0.385, "mean_on_site_force_constant_N_per_m": {"Bi": 384, "Mg": 147, "Ir": 869, "O": 223}, "rms_displacement_along_one_axis_at_298_K_Å": {"Bi": 0.07, "Mg": 0.076, "Ir": 0.056, "O": 0.083}, "rms_displacement_along_one_axis_at_0_K_Å": {"Bi": 0.029, "Mg": 0.051, "Ir": 0.026, "O": 0.056}, "rms_displacement_by_axis_at_298_K_Å": {"Bi": {"a": 0.062, "b": 0.087, "c": 0.056}, "Mg": {"a": 0.083, "b": 0.075, "c": 0.071}, "Ir": {"a": 0.061, "b": 0.057, "c": 0.049}, "O": {"a": 0.085, "b": 0.091, "c": 0.073}}}, "structure": {"cell": {"a": 6.496, "b": 6.665, "c": 6.417}, "sites": [["Bi", "2a", 0, 0, 0], ["Mg", "4l", 0, 0.5, 0.2494], ["Ir", "2d", 0, 0, 0.5], ["O", "4g", 0.3101, 0, 0], ["O", "4h", 0.2791, 0, 0.5], ["O", "8n", 0, 0.1932, 0.2766]], "relaxed_in": "r²SCAN", "starting_structure": "a calculated one from the Alexandria database"}, "ground_state": {"method": "r²SCAN", "program": "dft", "energy_above_hull_meV_per_atom": 62, "magnetic_order": "none"}, "notes_on_the_results": {"notes": ["The zone's boundary is listed only where a wave doubles the cell. The softest mode there has 88% of its kinetic energy on Bi, and moves the atoms mostly along b. Bi moves furthest.", "It's calculated as a metal, without LO–TO splitting, so if the real crystal has a gap, the top of each band of modes may be too low.", "The remaining notes are on the crystal's structure and ground state.", "The ground state's bands, in r²SCAN, touch or overlap only slightly, and that functional can close a real gap."]}, "run_times": {"this_property": ["r²SCAN single point (12 atoms, 512 k-points): 28 s on 4 vCPUs (AMD EPYC).", "r²SCAN single point, 54 runs: from 14 s (12 atoms, 512 k-points) to 42 s (24 atoms, 256 k-points) on 16 vCPUs (AMD EPYC), summing to 27 min.", "phonopy, phonon spectrum and thermal properties from given force constants (12 atoms): 1 s on 4 vCPUs (AMD EPYC).", "phonopy, phonon density of states from given force constants (12 atoms): 2 s on 4 vCPUs (AMD EPYC).", "phonopy, phonon dispersion from given force constants (12 atoms): 2 s on 4 vCPUs (AMD EPYC).", "Together these used 7.2 vCPU-hours."]}}